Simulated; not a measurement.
{"formula": "Tl3Np2ZrS6", "space_group": "C2/m", "property": "relaxed structure and formation energy", "method": {"name": "r²SCAN+rVV10", "program": "dft", "known_error": "On compounds of Pa to Cm in our tests, with or without rVV10, it missed over 50 measured formation enthalpies by 0.07 to 0.08 eV per atom and 147 volumes by 2.2% on average."}, "notes": ["A learned potential took the relaxation's first steps, and DFT finished it. No distortion of lower symmetry was looked for, except any that an order of spins or orbitals brings, so the crystal may be unstable against one.", "The values with spin–orbit coupling rest on a further run, with no atom moved and the spins started along c. All the others leave it out. With Pa to Cm we haven't tested the coupling's effect on the formation energy against measurement, and it can differ much between functionals and between programs.", "The hull is built from a list of measured and predicted phases of these elements, in the same method. Most of those were relaxed by a learned potential and then loosely by DFT, which in a few left the potential's cell as it was.", "In our tests the cohesive energies of 22 transition metals missed by 0.4 eV per atom on average, and a compound carries its elements' errors in proportion.", "In our tests the cohesive energies of Th to Cm missed by up to 1 eV per atom.", "Without spin–orbit coupling, which lowers free atoms of Tl, Pb, Bi and Po, the cohesive energy is too high.", "The states at the Fermi level are averaged over about 0.1 eV.", "A label such as Tl1 counts that element's sites, in the structure's order.", "Our list of phases has no other structure of this formula, so none was compared.", "A partly filled 5f shell has several states in r²SCAN, and a calculation can end in one that is up to 0.1 eV per atom above the lowest, with another gap and another ranking of the magnetic orders. In our tests, r²SCAN's volumes for metals with moments on uranium, plutonium or americium ran from 6% too small to 15% too large.", "The moments on neptunium are the spins alone, without the orbital moment, which opposes the spin and is usually as large or larger. The real moments on neptunium, and their order, may be quite different, and in many such metals they vanish.", "Neptunium has no stable isotope, so this crystal is radioactive.", "DFT can miss strong correlation in the 5f bands of neptunium, so the real states at the Fermi level may be quite different.", "r²SCAN+rVV10 can give a metal moments that are too large, or that the real one lacks, and can choose the wrong order."], "caution": "Some of these results are doubtful; see the notes after them.", "values": {"formation_energy_eV_per_atom": -1.411, "energy_above_hull_meV_per_atom": 78, "cohesive_energy_eV_per_atom": 4.86, "band_gap_eV": 0.0, "states_at_fermi_level_per_eV_per_atom": 0.28, "unenhanced_sommerfeld_coefficient_mJ_per_K2_per_mol_of_atoms": 0.67, "density_g_per_cm3": 7.44, "volume_Å3_per_atom": 25.49, "magnetic_order": "ferromagnetic", "kind_of_order_is_decided_in_this_method": false, "net_moment_μB_per_formula_unit": 9.0, "formation_energy_with_spin_orbit_eV_per_atom": -1.345, "band_gap_with_spin_orbit_eV": 0.0, "states_at_fermi_level_with_spin_orbit_per_eV_per_atom": 0.36, "dimensions_of_bonding": 3, "is_polar": false, "nearest_neighbours_Å": {"Zr–S": 2.62, "Np–S": 2.8, "Tl–S": 3.16}, "neighbours": {"Tl1": "6 S (4 at 3.17 and 2 at 3.27 Å) [TlS₆ octahedron, angles 72 to 108°]", "Tl2": "6 S (2 at 3.16, 2 at 3.17 and 2 at 3.26 Å) [TlS₆ octahedron, angles 72 to 106°]", "Np": "6 S at 2.80 Å [NpS₆ octahedron, angles 82 to 94°]", "Zr": "6 S (4 at 2.62 and 2 at 2.66 Å) [ZrS₆ octahedron]", "S1": "1 Zr at 2.66 Å, 2 Np at 2.80 Å and 3 Tl (2 at 3.16 and 1 at 3.27 Å)", "S2": "1 Zr at 2.62 Å, 2 Np at 2.80 Å and 3 Tl (2 at 3.17 and 1 at 3.26 Å)"}, "shortest_distances_of_other_pairs_Å": {"Tl–Tl": 3.89, "Np–Np": 3.9, "Np–Zr": 3.94}, "lowest_mixture_of_other_formulas": [{"formula": "Tl4ZrS4", "space_group": "P-1", "share_of_atoms": 0.375, "formation_energy_eV_per_atom": -0.948, "structure_is_from": "the Materials Project"}, {"formula": "Np2ZrS5", "space_group": "Pnma", "share_of_atoms": 0.333, "formation_energy_eV_per_atom": -2.065, "structure_is_from": "Alexandria"}, {"formula": "Np2S3", "space_group": "Pnma", "share_of_atoms": 0.208, "formation_energy_eV_per_atom": -2.137, "structure_is_from": "the Materials Project"}, {"formula": "Tl", "share_of_atoms": 0.083}], "energy_above_that_mixture_meV_per_atom": 78}, "structure": {"cell": {"a": 6.849, "b": 11.897, "c": 7.861, "beta": 107.18}, "sites": [["Tl", "2a", 0, 0, 0], ["Tl", "4g", 0, 0.3277, 0], ["Np", "4h", 0, 0.1639, 0.5], ["Zr", "2d", 0, 0.5, 0.5], ["S", "4i", 0.2558, 0, 0.7082], ["S", "8j", 0.2222, 0.3425, 0.6989]], "relaxed_in": "r²SCAN+rVV10", "before_relaxation": {"source": "a calculated one from the Alexandria database", "space_group": "C2/m", "cell": {"a": 6.831, "b": 11.814, "c": 7.95, "beta": 106.58}, "sites": [["Tl", "2a", 0, 0, 0], ["Tl", "4g", 0, 0.3297, 0], ["Np", "4h", 0, 0.1662, 0.5], ["Zr", "2d", 0, 0.5, 0.5], ["S", "4i", 0.2455, 0, 0.6962], ["S", "8j", 0.2243, 0.3399, 0.693]]}}, "notes_on_the_results": {"notes": ["Through its 6 S, each Tl shares edges with 6 Tl, 4 Np and 2 Zr, and corners with 4 Np and 2 Zr. Through its 6 S, Np shares edges with 6 Tl, 3 Np and 3 Zr, and corners with 6 Tl. Through its 6 S, Zr shares edges with 6 Tl and 6 Np, and corners with 6 Tl.", "The formation energy is relative to hcp Tl, α-Np, ω-Zr (lower in r²SCAN+rVV10 than its usual form) and orthorhombic S₈.", "The magnetic order is undecided, since an order that lay near or below parallel spins in rougher runs has no final run on this structure.", "A distortion to a lower symmetry strains the crystal by up to 0.6% and shifts atoms by up to 0.04 Å, which is averaged out in the structure that is given. Before that averaging, Np has 6 S at 2.78 to 2.82 Å."]}, "run_times": {"relaxation_and_ground_state": ["The learned potential PET-OMat, first guess at the structure, which DFT may not use (12 atoms): 10 s on 4 vCPUs (AMD EPYC).", "r²SCAN+rVV10 single point (12 atoms, 32 k-points, spin-polarised): 8.7 min on 4 vCPUs (Intel Xeon).", "r²SCAN+rVV10 single point, 19 runs (spin-polarised): from 43 s (12 atoms, 100 k-points, light settings) to 14 min (12 atoms, 336 k-points) on 16 vCPUs, summing to 61 min.", "r²SCAN+rVV10 relaxation, with its SCF unconverged, 6 runs (spin-polarised): from 97 s (12 atoms, 180 k-points) to 23 min (24 atoms, 168 k-points) on 16 vCPUs, summing to 70 min.", "r²SCAN+rVV10 relaxation, 6 runs (spin-polarised): from 17 min (12 atoms, 180 k-points, 11 steps) to 99 min (24 atoms, 168 k-points, 5 steps) on 32 vCPUs (Intel Xeon), summing to 4.3 h.", "r²SCAN+rVV10 relaxation, 4 runs (spin-polarised): from 2.1 min (12 atoms, 360 k-points, 3 steps) to 41 min (24 atoms, 72 k-points, 11 steps) on 16 vCPUs, summing to 62 min.", "r²SCAN+rVV10 single point with band energies, 2 runs (12 atoms, 336 k-points, spin-polarised): 35 min (bands at 434 k-points) and 41 min (bands at 45 k-points) on 16 vCPUs (Intel Xeon).", "r²SCAN+rVV10 single point with density of states (12 atoms, 75 k-points, 600-point k-mesh for the density of states, spin-polarised): 7.0 min on 16 vCPUs (Intel Xeon).", "r²SCAN+rVV10+SOC single point with density of states (12 atoms, 75 k-points, 600-point k-mesh for the density of states): 34 min on 16 vCPUs (Intel Xeon).", "Together these used 222 vCPU-hours."]}}